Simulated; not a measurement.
{"formula": "MgIn2S4", "space_group": "Fd-3m", "property": "point defect", "of": {"defect": "In on Mg's site"}, "method": {"name": "DD-RSH-CAM supercell at one k-point, with the atoms held where r²SCAN left them after a search in PBEsol, and corrected for its size", "program": "VASP 6.6.1, with our DFT code for the band gap and the permittivities, and pydefect 0.10.1 for the correction"}, "notes": ["Charges from +1 to −1 were calculated, in a supercell of 56 atoms whose images lie 10.8 Å apart. There, at one mean-value k-point, away from Γ, VASP relaxed eleven defect structures with PBEsol, and then, with r²SCAN, the best at each charge that the defect held. A relaxation stops, often at its first step in the second functional, once it is predicted to gain under 4 meV more in the first or 8 meV in the second, and that gain is counted. One that runs out of steps may have up to 50 meV left. The size correction (after Kumagai and Oba) uses a static permittivity of 11.4.", "Only the nearest neighbours are listed, so longer bonds may be left out.", "The remaining notes are on the crystal's structure and ground state.", "The gap in r²SCAN is typically 20 to 30% too narrow, by our tests."], "caution": "The crystal's structure or ground state is in some doubt; see the notes after the results.", "values": {"host_band_gap_eV": 3.33, "stable_charges": [1, -1], "transition_levels": [{"charges": "+1/-1", "above_valence_band_eV": 2.88, "below_conduction_band_eV": 0.44}]}, "structure": {"origin_choice": 2, "cell": {"a": 10.8}, "sites": [["Mg", "8a", 0.125, 0.125, 0.125], ["In", "16d", 0.5, 0.5, 0.5], ["S", "32e", 0.257, 0.257, 0.257]], "relaxed_in": "r²SCAN", "starting_structure": "a calculated one from the Materials Project"}, "ground_state": {"method": "r²SCAN", "program": "our DFT code", "energy_above_hull_meV_per_atom": 0, "magnetic_order": "none"}, "notes_on_the_results": {"notes": ["VASP then ran DD-RSH-CAM on three of the defect's structures and on the perfect cell, with the atoms held. Those are the states that were stable in r²SCAN or might become so, and the hybrid hasn't tested any other charge. The valence-band top is the perfect cell's highest level, moved by r²SCAN's step from its k-point to the true top, and the gap of 3.3 eV is DD-RSH-CAM's by our DFT code. DD-RSH-CAM's share of exact exchange falls from 100% at short range to 18% at long range, which is the inverse of the crystal's electronic permittivity, and is half way between at 0.4 Å.", "As the Fermi level rises through the gap, the defect's charge goes from +1 to −1. (+1/−1) lies 2.88 eV above the valence-band top and 0.44 eV below the conduction-band bottom. It takes more than one electron at once (negative U), and there the charge 0 lies 0.40 eV higher by a hydrogen-like estimate.", "Counting from the valence-band top, the study from r²SCAN's energies, in HSE06's gap of 2.7 eV, has (+1/−1) at 2.53 eV. That puts (+1/−1) 0.22 eV below HSE06's conduction-band bottom.", "At a charge of +1, it has 4 S at 2.48 Å, where Mg had 4 S at 2.47 Å. At a charge of −1, it has 6 S at 2.62 to 3.14 Å and 1 Mg at 3.06 Å, where Mg had 4 S at 2.47 Å (of which 1 S is now 4.14 Å away), and lies 1.7 Å off the site.", "The remaining notes are on the crystal's structure and ground state.", "Only estimates put some other structures of this formula higher, so one may still be lower. They rest partly on a stored DFT result in our DFT code's r²SCAN+rVV10, shifted by a fit to the scale of our DFT code's r²SCAN, and partly on a structure that a learned potential relaxed, and DFT didn't."], "on_the_method": {"known_error": "This sort of defect wasn't checked systematically, but donors' levels deeper than 0.1 eV were 0.4 eV from measured ones on average, and anion vacancies' 0.2 eV."}}, "run_times": {"this_property": ["Our DFT code, r²SCAN DFPT permittivity and Born charges with their ground state (14 atoms, 4×4×4 k-mesh, further k-points of its own for the field's response): 12 s on 16 vCPUs (AMD EPYC).", "Our DFT code, RPA@r²SCAN dielectric matrix at one q-point with its ground state (14 atoms, 1 k-point, 1,314 empty bands, 150 eV screening cutoff): 23 s on 16 vCPUs (Intel Xeon).", "Our DFT code, DD-RSH-CAM single point (14 atoms, 3×3×3 k-mesh): 14 s on 16 vCPUs (Intel Xeon 6975P-C).", "Our DFT code, DD-RSH-CAM's screened stand-in single point with band energies (14 atoms, 3×3×3 k-mesh, bands at 1 k-point): 25 s on 16 vCPUs (AMD EPYC).", "Our DFT code, r²SCAN single point (14 atoms, 3×3×3 k-mesh): 3 s on 4 vCPUs (Intel Xeon 6975P-C).", "Our DFT code, HSE06 single point with band energies (14 atoms, 3×3×3 k-mesh, bands at 1 k-point): 76 s on 16 vCPUs (AMD EPYC).", "Our DFT code, r²SCAN single point with band energies (14 atoms, 4×4×4 k-mesh, bands at 4 k-points): 6 s on 4 vCPUs (AMD EPYC).", "Our DFT code, r²SCAN DFPT Γ-point phonons, permittivity and Born charges with their ground state (14 atoms, 4×4×4 k-mesh, further k-points of its own for the field's response): 32 s on 16 vCPUs (AMD EPYC).", "pydefect, finite-size charge corrections, 13 runs: 1 to 3 s each on 4 vCPUs, summing to 31 s.", "Its runs, timed or not, include those on the perfect crystal, and the semilocal search for the defect's structures."]}}